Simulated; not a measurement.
{"step": "AlHBr* → AlH* + Br*", "face": "γ-TiAl(110)", "about": "Part of a network of reactions for the thermal atomic layer deposition of TiAl on itself. The slab was cut from the crystal at rev-vdW-DF2's lattice (a = 2.808, c = 4.064 Å), and is 8.4 Å thick, with its lowest 57% of atoms held and Al outermost. Its indices are those of the usual four-atom cell, whose a is √2 times that one. In rev-vdW-DF2 it had the lowest surface energy, by only 1 to 3%, of 8 endings of 5 low-index faces that aren't polar, each in its smallest cell, at chemical potentials midway between those of the film's equilibria with its two neighbouring solids. In rev-vdW-DF2's tests of this slab with Cl, CO and an adatom, a finer k-mesh than the energies' moved an energy of adsorption by up to 0.02 eV (1.3%), a wider cell (where the site was the same) by 0.02 eV (1.4%), and more held layers by 0.09 eV (6.0%), where the percentages are of those energies' mean size. The film is taken to be this form of the crystal, though it may grow in another, or be amorphous. The clean slab has no moment in rev-vdW-DF2, but r²SCAN+rVV10 has a magnetic state that is 5 meV an atom lower, which isn't used.", "method": "Plane-wave PAW DFT in our DFT code. rev-vdW-DF2 made the structures and vibrations, from starts that learned potentials proposed, and r²SCAN+rVV10, optB88-vdW and RPBE are single points on those structures. optB88-vdW is close kin to rev-vdW-DF2, so their agreement shows little, and RPBE has no dispersion, so it binds large fragments too weakly. A star marks what is adsorbed. Each fragment is alone in its cell on a clean face, where a film that grows is crowded and rough. Energies are electronic, with no zero-point energy unless they say so. The slab is Al48Ti36, with its lowest 48 atoms held, in a cell of 1.37 nm² by 25 Å, with a dipole correction. Its k-mesh is 2×2 shifted for structures and 3×3 for energies, which are extrapolated from a Gaussian smearing of 0.2 eV. Each energy had a search for lower electronic states. rev-vdW-DF2's also tested for a magnet, and the other methods have spin only where it found one. Wavenumbers are with the slab held still, so by the reduced mass the stretch of a bond to one of its atoms is too low, by up to about half where that atom is much the lighter. Reactants and products are each at their lowest found, and apart, from runs that aren't among those timed here. Atoms count as bonded within 1.22 times the sum of their covalent radii plus 0.1 Å, and hollows of different stacking aren't told apart.", "search": "The learned potential PET-MAD began 18 scans and 40 guesses with the bonds half made, and refined the lowest, which it also tried at 24 other places. Another learned potential climbed from 32 copies of the lowest tops. DFT tried 3 of the lowest paths, and a lower one may exist. Moves between sites and conformers are taken to be faster than the step. One calculator jumped between all these structures, which is the likely cause of any warning on its trajectory's energy.", "known_errors": ["Against 15 barriers of small molecules on Ru, Rh, Ir and NiAl, derived from measurements (three are those of functionals that match molecular beams, one of them RPBE), the mean absolute error was 0.41 eV (46% of the mean size) in rev-vdW-DF2, 0.50 (55%) in r²SCAN+rVV10, 0.35 (39%) in optB88-vdW and 0.16 (18%) in RPBE. On average rev-vdW-DF2 put the 7 from the gas 0.56 eV (77%) too low, the 5 splittings on the surface 0.29 eV (31%) too low and the 3 recombinations 0.28 eV (22%) too high. In rev-vdW-DF2, 29 differences between them of over 0.2 eV (0.87 on average) were 58% off, and 86% had the right sign. So rev-vdW-DF2 missed our pass mark (0.2 eV and 25%, with differences under 50% off and 85% right in sign). RPBE met it. Trends between faces are barely tested. No measured case had a halogen, a precursor or a large ligand, or was on Mo or a silicide.", "In all 26 whole reactions that were checked against tabulated enthalpies (of metal halides, carbonyls and RuO₄), all four methods put the way from the gaseous precursor to the film too far uphill, by a mean 1.6 to 1.9 eV a molecule (47% to 57% of the mean size). Their spread doesn't show this error, and how it's shared among the steps is unknown.", "A random 162 steps were searched again on PET-MAD alone, about three times as hard and from another seed. In rev-vdW-DF2 its top was over 0.1 eV lower (about 14% of a typical barrier) in 24, and that much higher in 11. Only 10 of the lower ones were converged saddles that lead to the products, and those were at most 0.5 eV lower.", "As a test of the program alone, VASP made r²SCAN+rVV10 single points on the same structures for 1099 steps of smaller fragments without spin. Its barriers differed from our DFT code's by a mean 0.004 eV (0.6% of their mean size), and by at most 0.03."], "outcome": "The top is a saddle that was converged on DFT's forces, with a negative curvature along its mode. DFT relaxations from its two sides gave the structures before and after it. Those could stop at 0.05 eV/Å, so either may be a shelf and no true minimum.", "top_above_the_reactants_eV": {"rev-vdW-DF2": 0.19, "r²SCAN+rVV10": 0.27, "optB88-vdW": 0.19, "RPBE": 0.27, "range": "0.08 eV, 35% of their mean size (0.08 eV without RPBE)"}, "reaction_energy_eV": {"rev-vdW-DF2": 0.12, "r²SCAN+rVV10": 0.19, "optB88-vdW": 0.13, "RPBE": 0.21, "range": "0.09 eV, 55% of their mean size (0.07 eV without RPBE)", "signs": "agree"}, "rates": {"about": "By transition-state theory, at kT/h over the highest in free energy of the top and the two sides, with no tunnelling, diffusion or count of equivalent paths. Where two fragments meet, a constant is per site, and is to be multiplied by both coverages. The adsorbate's atoms vibrate harmonically on a rigid slab, with imaginary modes and those under 50 cm⁻¹ raised to that, which understates the entropy of what is loosely bound.", "°C": [200, 300, 400], "forward": {"rev-vdW-DF2_zero_point_change_to_the_top_eV": -0.03, "rev-vdW-DF2_prefactor_over_the_top_at_300_°C_per_s": "4.2e+12", "log10_rate_constant_per_s": {"rev-vdW-DF2": [10.9, 11.2, 11.5], "r²SCAN+rVV10": [10.0, 10.5, 10.9], "optB88-vdW": [10.9, 11.2, 11.5], "RPBE": [10.0, 10.5, 10.9], "range": [0.9, 0.7, 0.6], "range_without_RPBE": [0.9, 0.7, 0.6]}}, "backward": {"rev-vdW-DF2_zero_point_change_to_the_top_eV": 0.0, "rev-vdW-DF2_prefactor_over_the_top_at_300_°C_per_s": "1.5e+12", "log10_rate_constant_per_s": {"rev-vdW-DF2": [11.5, 11.6, 11.7], "r²SCAN+rVV10": [11.3, 11.5, 11.6], "optB88-vdW": [11.6, 11.7, 11.8], "RPBE": [11.5, 11.7, 11.7], "range": [0.3, 0.2, 0.2], "range_without_RPBE": [0.3, 0.2, 0.2]}}}, "in_rev-vdW-DF2": {"apart": {"AlHBr*": "Al to 4 Al and 1 Ti; H to 1 Al", "AlH*": "Al to 4 Al and 1 Ti", "Br*": "Br to 2 Al"}, "along_the_path": {"before": {"eV_against_the_top_on_the_structures_mesh": -0.11, "parting_Al1–Br2_Å": 2.58, "bonded": "Al to 4 Al and 1 Ti; Br to 1 Al"}, "top": {"eV_against_the_top_on_the_structures_mesh": 0.0, "parting_Al1–Br2_Å": 3.27, "bonded": "Al to 4 Al and 1 Ti; Br to 1 Al"}, "after": {"eV_against_the_top_on_the_structures_mesh": -0.08, "parting_Al1–Br2_Å": 3.83, "bonded": "Al to 4 Al and 1 Ti; Br to 2 Al"}}, "at_the_top": {"bonds_to_the_slab_Å": {"Al1–Ti(s)": [2.58], "Al1–Al(s)": [2.8, 2.81, 2.88, 2.89], "Br2–Al(s)": [2.44]}, "own_bonds_Å": {"Al1–H3": 1.59}, "bader_charge_e": -0.88, "bader_charges_e": {"Al1": 0.58, "Br2": -0.77, "H3": -0.68}, "work_function_eV": {"clean": 4.29, "with_it": 4.71}, "d_band_centre_of_the_bonded_atoms_when_clean_eV": 1.13, "largest_move_of_a_slab_atom_Å": 0.21, "wavenumbers_cm-1": "36i 32 87 150 190 263 364 451 1859", "structure_Å": "Al1 0.00 0.00 1.24; Br2 -2.01 -2.29 2.44; H3 0.19 0.29 2.80; Ti(s) -0.04 -0.13 -1.33; Al(s) -2.19 -1.52 0.13; Al(s) 2.11 -1.52 0.00; Al(s) -2.16 1.28 -0.01; Al(s) 2.16 1.27 -0.02"}}, "run_times": ["a search for a fragment's poses with the learned potential PET-MAD (87 atoms): 195 s on 16 vCPUs (Intel Xeon).", "a search for a step's saddles with the learned potential PET-MAD (87 atoms): 872 s on 16 vCPUs (AMD EPYC).", "rev-vdW-DF2 search for a saddle and its ends in our DFT code, with the learned potential PET-MAD choosing the steps, 2 runs (87 atoms): 328 to 769 s each on 16 vCPUs (AMD EPYC, Intel Xeon).", "rev-vdW-DF2 relaxation of a slab in our DFT code (84 atoms): 24 s on 16 vCPUs (AMD EPYC).", "rev-vdW-DF2 single point on a slab in our DFT code, with a search for lower electronic states, 3 runs (84 to 87 atoms): 22 to 422 s each on 16 vCPUs (AMD EPYC, Intel Xeon).", "r²SCAN+rVV10 single point on a slab in our DFT code, with a search for lower electronic states, 2 runs (84 to 87 atoms): 85 to 120 s each on 16 vCPUs (AMD EPYC).", "optB88-vdW single point on a slab in our DFT code, with a search for lower electronic states, 2 runs (84 to 87 atoms): 35 to 40 s each on 16 vCPUs (AMD EPYC).", "RPBE single point on a slab in our DFT code, with a search for lower electronic states, 2 runs (84 to 87 atoms): 26 to 35 s each on 16 vCPUs (AMD EPYC).", "searches for saddles and their ends with a learned potential, and not DFT (87 atoms): 8 s on one shared H100.", "rev-vdW-DF2 force constants of an adsorbate by finite differences in our DFT code (87 atoms): 226 s on 16 vCPUs (AMD EPYC)."]}